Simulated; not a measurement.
{"molecule": "MoOS2", "what": "The cross section and rate for the ionisation of oxodisulfidomolybdenum by electrons, with its polarisability, in the gas", "formula": "MoOS2", "about": "Each species is calculated as one molecule in vacuum, in its lowest form found. Molecules are chosen to fill series, and some have never been made.", "series": ["The ions of MoO₃₋ₙSₙ, in the gas", "The ions of MoOSₙ, in the gas"], "method": {"structure": "The lowest form found of the neutral, a singlet, from starts that the learned potential OrbMol-v2 proposed. It was relaxed in ωB97X-D3(BJ), in PySCF.", "cross_section": "The binary-encounter-Bethe (BEB) model of Kim and Rudd (Phys. Rev. A 50, 3954), a formula with no fitted constant, on the binding and kinetic energies of Hartree–Fock orbitals from PySCF 2.15.1. Those are in def2-TZVP. The level with the largest share (95%) of the orbital that ωB97X-D3(BJ)'s ion lacks is moved to ωB97M-V's vertical ionisation energy, as is any that lies above that, and the others keep Hartree–Fock's energies, which are often too deep. The rates depend strongly on those levels, so they're rougher than the peak. It's the total over all the ions that a collision gives, but leaves out excitation followed by autoionisation. Orbitals of like energies are listed together. Atoms beyond Ne have that basis uncontracted, and SBKJC core potentials, after Huo and Kim (Chem. Phys. Lett. 319, 576). Ionisation from those cores is left out.", "on_G₀W₀'s_levels": "The same sum, on ωB97X-D3(BJ)'s orbitals in that basis, with their binding energies from PySCF's G₀W₀ (density-fitted, by analytic continuation), and with no level moved. Each estimates a band of the photoelectron spectrum, without spin–orbit coupling, though beyond about 20 eV a real band often breaks up into satellites. Levels that DFT puts deeper than 40 eV only keep DFT's energies, and are marked so. A level's make-up is Löwdin's, in the free atoms' orbitals.", "dipole_and_polarisability": "ωB97M-V without its VV10 term, in PySCF, with all electrons in x2c-TZVPPall and diffuse functions. The polarisability is the electronic part alone, from the dipole in small static fields."}, "checks_against_measurements": ["On 1 measured peak cross section of a transition metal's compound, BEB on Hartree–Fock's levels is off by 0.30 Å² (2.0%), but that is too few to judge. BEB on G₀W₀'s levels is off by 9.7%.", "The rates, and the cross sections away from the peak, aren't checked.", "On 23 measured first photoelectron bands of transition metals' compounds (mostly closed shells), G₀W₀ is off by a mean of 0.25 eV (2.6%) and at most 0.7 eV, which passes the limit of 5% that was set beforehand. Their deeper levels aren't checked.", "On 16 measured polarisabilities (of hydrides, halides, three metallocenes and OsO4), ωB97M-V is off by a mean of 0.31 Å³ (3.6%), which passes the limit of 6% that was set beforehand, as do its trends. It had no case like this one, so this counts as unchecked."], "doubts": ["Some of these results are doubtful; see the notes after them."], "vertical_ionisation_energy_eV": {"ωB97M-V": 9.31, "PBE0-D3(BJ)": 9.25, "r²SCAN-D4": 9.21, "B2GP-PLYP-D3(BJ)": 9.62, "CCSD(T)": 9.35}, "Hartree–Fock_orbitals_[binding_eV,kinetic_eV,electrons]": [[9.9, 20.7, 2, "moved to the ionisation energy"], [10.7, 23.1, 2], [11.1, 30.3, 2], [11.6, 24.8, 2], [13.1, 26.8, 2], [13.3, 35.2, 2], [15.1, 50.8, 2], [15.9, 50.2, 2], [16.2, 63.1, 2], [24.6, 16.4, 2], [25.0, 14.6, 2], [34.2, 83.1, 2], [54.8, 50.1, 6], [86.1, 33.0, 2], [560.9, 794.7, 2]], "BEB_cross_section_Å²": {"10 eV": 0.137, "12 eV": 0.867, "15 eV": 2.69, "20 eV": 5.71, "30 eV": 9.46, "50 eV": 12.2, "70 eV": 12.6, "100 eV": 12.1, "200 eV": 9.48, "500 eV": 5.53, "1000 eV": 3.34}, "its_peak": {"eV": 68, "Å²": 12.6}, "BEB_rate_coefficient_for_Maxwellian_electrons_m³_per_s": {"kT = 2 eV": {"value": 4.6e-16, "with_the_methods'_highest_and_lowest_ionisation_energies": [4.1e-16, 4.7e-16]}, "kT = 3 eV": {"value": 3.5e-15, "with_the_methods'_highest_and_lowest_ionisation_energies": [3.3e-15, 3.5e-15]}, "kT = 5 eV": {"value": 2.1e-14, "with_the_methods'_highest_and_lowest_ionisation_energies": [2e-14, 2.1e-14]}, "kT = 10 eV": {"value": 9.8e-14, "with_the_methods'_highest_and_lowest_ionisation_energies": [9.6e-14, 9.9e-14]}}, "on_G₀W₀'s_levels": {"G₀W₀_levels_[binding_eV,kinetic_eV,electrons,make-up]": [[9.3, 21.9, 2, "95% S 3p"], [10.1, 25.7, 2, "81% S 3p"], [10.3, 33.1, 2, "64% S 3p, 24% O 2p"], [10.9, 25.6, 2, "78% S 3p"], [11.9, 35.0, 2, "47% S 3p, 44% Mo 4d"], [12.0, 29.2, 2, "55% S 3p, 36% Mo 4d"], [13.7, 51.6, 4, "56% O 2p, 34% Mo 4d"], [13.9, 61.6, 2, "57% O 2p, 28% Mo 4d"], [20.9, 15.3, 4, "84% S 3s"], [28.2, 84.7, 2, "82% O 2s"], [48.3, 49.9, 6, "96% Mo 4p", "DFT's"], [75.3, 33.1, 2, "96% Mo 4s", "DFT's"], [524.3, 793.9, 2, "100% O 1s", "DFT's"]], "BEB_cross_section_Å²": {"10 eV": 0.125, "12 eV": 1.14, "15 eV": 3.45, "20 eV": 6.84, "30 eV": 11.1, "50 eV": 14.0, "70 eV": 14.4, "100 eV": 13.7, "200 eV": 10.7, "500 eV": 6.19, "1000 eV": 3.73}, "its_peak": {"eV": 66, "Å²": 14.4}, "BEB_rate_coefficient_for_Maxwellian_electrons_m³_per_s": {"kT = 2 eV": 5.8e-16, "kT = 3 eV": 4.4e-15, "kT = 5 eV": 2.5e-14, "kT = 10 eV": 1.2e-13}, "agreement": "Its first level, at 9.35 eV, is within 1% of ωB97M-V's vertical ionisation energy. Its peak is 14% above that on Hartree–Fock's levels, and its rate at kT = 3 eV is 25% above theirs."}, "in_ωB97M-V": {"dipole_moment_D": 3.67, "mean_polarisability_Å³": 13.0}, "atoms_in_ωB97X-D3(BJ)_Å": "Mo 0.000 0.000 0.000; O -0.156 1.214 -1.132; S -1.176 0.418 1.697; S 2.016 -0.224 0.567", "notes_on_the_results": {"doubts": ["In the reference determinant of CCSD(T), MoOS2⁺ at the neutral's structure is a mixture of spins (⟨S²⟩ is 0.95, against 0.75 for a pure doublet), which makes CCSD(T) and B2GP-PLYP-D3(BJ) less sure."]}, "run_times": ["ωB97X-D3(BJ) relaxations of a neutral species, with its vibrations, and its single points in four functionals and with spin–orbit coupling, and its ions at that structure, its Hartree–Fock orbitals and its dipole in small fields, in PySCF (4 atoms): 508 s on 4 vCPUs (AMD EPYC).", "ωB97X-D3(BJ) single points of a neutral and its cation, with the neutral's Hartree–Fock orbitals and G0W0 levels, in PySCF (4 atoms): 59 s on 4 vCPUs (Intel Xeon)."]}